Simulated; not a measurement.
{"formula": "ZrTi3Zn4", "space_group": "P4/mmm", "property": "plasma frequency and Fermi velocity", "method": {"name": "r²SCAN", "program": "The DFT code and BoltzTraP2 26.3.1", "known_error": "In our tests on 28 metals, its plasma frequencies missed the measured ones by 13% in the median and were mostly too high, most of all in the magnets Fe and FeSn, at 1.7 and 2.6 times the measured."}, "notes": ["BoltzTraP2 interpolated the bands from 210 irreducible k-points. The sums over the Fermi surface are at 300 K, without spin–orbit coupling. The plasma frequency is Drude's, unscreened. All electrons are taken to have one mean free path λ, which isn't calculated. Correlations that make electrons heavier are left out.", "These are the figures of the magnetic order that is given, and can change much with that order."], "caution": "Some of these results are doubtful; see the notes after them.", "structure": {"cell": {"a": 4.492, "c": 6.373}, "sites": [["Zr", "1a", 0, 0, 0], ["Ti", "1b", 0, 0, 0.5], ["Ti", "1c", 0.5, 0.5, 0], ["Ti", "1d", 0.5, 0.5, 0.5], ["Zn", "4i", 0, 0.5, 0.2649]], "relaxed_in": "r²SCAN", "starting_structure": "a calculated one from the Alexandria database"}, "values": {"plasma_frequency_eV": 1.42, "rms_fermi_velocity_1e5_m_per_s": 2.61, "resistivity_times_mean_free_path_1e-16_ohm_m2": 67.4, "lowest_plasma_frequency_eV": 1.41, "highest_plasma_frequency_eV": 1.42, "resistivity_times_mean_free_path_along_best_axis_1e-16_ohm_m2": 63.7, "resistivity_times_mean_free_path_along_worst_axis_1e-16_ohm_m2": 69.4}, "ground_state": {"method": "r²SCAN", "program": "dft", "energy_above_hull_meV_per_atom": 38, "magnetic_order": "antiferromagnetic"}, "notes_on_the_results": {"notes": ["The plasma frequency is 1.41 eV in the ab plane and 1.42 along c, with a root mean square of 1.42. On their own k-mesh, these sums have 0.18 states per eV and atom at the Fermi level.", "The resistivity times λ is 69.4 × 10⁻¹⁶ Ω m² in the ab plane and 63.7 along c, with a harmonic mean of 67.4.", "In this method it has few carriers, whose number rests on a slight overlap of the bands, so these figures are only rough.", "The remaining notes are on the crystal's structure and ground state.", "DFT often gives a metal weak moments that the real one lacks, so this one's may not be real."]}, "run_times": {"this_property": ["r²SCAN single point with band energies, 5 runs (16 atoms, 320 k-points, spin-polarised): from 25 s (bands at 42 k-points) to 63 s (bands at 320 k-points) on 16 vCPUs (AMD EPYC), summing to 3.5 min.", "BoltzTraP2, band interpolation and Boltzmann transport, 3 runs (16 atoms, 18 bands): from 6 s (42 irreducible k-points) to 9 s (210 irreducible k-points) on 4 vCPUs (AMD EPYC), summing to 22 s.", "Together these used 58 vCPU-minutes."]}}